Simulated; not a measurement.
{"formula": "NbO2Cl", "space_group": "Pnma", "property": "band gap", "method": {"name": "HSE06, without phonons or spin–orbit coupling, but for the values that name the coupling", "program": "dft", "known_error": "In our tests on 25 oxides of early transition metals to which it gave 2 to 4 eV, HSE06 missed the measured gap, mostly an edge of absorption, by 0.4 eV on average, and was usually too wide."}, "notes": ["Coordinates of k are in the reciprocal axes of the conventional cell."], "structure": {"cell": {"a": 18.184, "b": 3.625, "c": 3.858}, "sites": [["Nb", "4c", 0.0794, 0.25, 0.0224], ["O", "4c", 0.0906, 0.25, 0.4861], ["O", "4c", 0.4652, 0.25, 0.4579], ["Cl", "4c", 0.3169, 0.25, 0.4867]], "relaxed_in": "r²SCAN+rVV10", "starting_structure": "a calculated one from the Alexandria database"}, "values": {"band_gap_eV": 3.45, "gap_type": "direct", "valence_top_at": "Γ", "conduction_bottom_at": "Γ", "least_direct_gap_eV": 3.45, "band_gap_with_spin_orbit_eV": 3.43}, "ground_state": {"method": "r²SCAN+rVV10", "program": "dft", "energy_above_hull_meV_per_atom": 11, "band_gap_eV": 2.62, "magnetic_order": "none"}, "notes_on_the_results": {"notes": ["The valence bands are as high at a point near k = (0, 0, 0.11), to within 0.01 eV.", "The gap with spin–orbit coupling is HSE06's, less the 0.02 eV that the coupling takes from the gap in r²SCAN on this structure."]}, "run_times": {"this_property": ["HSE06 single point with band energies (16 atoms, 50 k-points, bands at 11 k-points): 50 s on 16 vCPUs (Intel Xeon).", "r²SCAN single point, 2 runs (16 atoms): 11 s (40 k-points) and 38 s (180 k-points) on 4 vCPUs (Intel Xeon).", "r²SCAN single point with band energies (16 atoms, 40 k-points, bands at 66 k-points): 12 s on 16 vCPUs (Intel Xeon).", "r²SCAN single point with band energies (16 atoms, 40 k-points, bands at 25 k-points): 22 s on 4 vCPUs (Intel Xeon).", "r²SCAN+SOC single point with band energies (16 atoms, 40 k-points, with a search for the band edges over many further k-points): 10 s on 16 vCPUs (Intel Xeon).", "Together these used 24 vCPU-minutes.", "Of these, the runs added for a study of the band edges with spin–orbit coupling (methods run: r²SCAN, r²SCAN+SOC) used 11 vCPU-minutes.", "A calculation may also rest on runs that weren't added for it."]}}